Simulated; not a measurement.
{"formula": "MgTa2N4", "space_group": "Cmcm", "property": "large polarons", "method": {"name": "r²SCAN, by Fröhlich's model and Feynman's solution of it, from the band masses, the Born charges and the vibrations at Γ", "program": "dft", "known_error": "In our tests on six simple semiconductors and halides, the electrons' coupling lay within 20% of the value that follows from measurements in five (listed by Devreese, arXiv:cond-mat/0004497) and was half of it in CuCl (whose measured phonon we took from memory), and holes, edges of d or f bands and compounds of Pb, Bi or Po weren't tested."}, "notes": ["Spin–orbit coupling is left out. Where an edge is made of the levels of Ta, other than s levels, it can change that carrier's mass severalfold, and the other values change with the mass.", "Masses are in electron masses, at the polar phonons' energy from each band edge, and α is the Fröhlich coupling. The model leaves out short-range forces, which can trap a carrier whatever its α.", "Here k is in the reciprocal vectors of the cell that is given."], "caution": "Some of these results are doubtful; see the notes after them.", "structure": {"cell": {"a": 3.017, "b": 9.892, "c": 10.418}, "sites": [["Mg", "4c", 0, 0.1127, 0.25], ["Ta", "8f", 0, 0.3682, 0.0811], ["N", "4a", 0, 0, 0], ["N", "4c", 0, 0.4583, 0.25], ["N", "8f", 0, 0.2631, 0.6142]], "relaxed_in": "r²SCAN", "starting_structure": "a calculated one from the Alexandria database"}, "values": {"electron_frohlich_coupling": 1.26, "electron_polaron_binding_meV": 90, "electron_polaron_mass_m_e": 1.0, "hole_frohlich_coupling": 0.891, "hole_polaron_binding_meV": 64, "hole_polaron_mass_m_e": 0.54, "mean_longitudinal_polar_phonon_meV": 71}, "ground_state": {"method": "r²SCAN", "program": "dft", "energy_above_hull_meV_per_atom": 89, "magnetic_order": "none"}, "notes_on_the_results": {"notes": ["ε∞ is 10.24 and ε₀ is 227, and 1/ε∞ − 1/ε₀, as a mean over directions, is 0.0912. The longitudinal polar modes that screen most lie between 39 and 104 meV.", "Electrons, at the zone-boundary point k = (0, 1, 0): the conductivity mass is 0.78, and α uses ⟨√m⟩² = 0.92. Summed over the polar modes, α is 1.26, and with a mean phonon of 71 meV the length √(ħ/2mω) is 7.7 Å. The polaron is bound by 90.5 meV, and its mass is 1.0. With the band's anisotropy, the coupling is taken to add to the polaron's mass as α = 1.52 would in a round band. By direction and band, the masses run from about 0.35 to 1.8 or more, so one mass stands for them only roughly.", "Holes, at Γ: the conductivity mass is 0.46, and α uses ⟨√m⟩² = 0.47. Summed over the polar modes, α is 0.89, and with a mean phonon of 71 meV the length √(ħ/2mω) is 10.7 Å. The polaron is bound by 64.2 meV, and its mass is 0.54.", "With so narrow a calculated gap, ε∞ and a light band's mass can be far off, and the polarons' values with them.", "The remaining notes are on the crystal's structure and ground state.", "At its size, the gap in r²SCAN is typically 20 to 40% too narrow, by our tests, and can be under half the real one."]}, "run_times": {"this_property": ["r²SCAN DFPT Γ-point phonons, permittivity and Born charges with their ground state (14 atoms, 180 k-points, 900-point k-mesh for the density and further k-points of its own for the field's response): 7 s on one H100 GPU.", "r²SCAN DFPT Γ-point phonons with their ground state (14 atoms, 640 k-points): 3.0 min on 16 vCPUs (Intel Xeon).", "r²SCAN single point with band energies, 2 runs (14 atoms, 180 k-points, bands at 56 k-points): 13 s each on 4 vCPUs (AMD EPYC).", "Together these used 49 vCPU-minutes and 7 s of an H100."]}}